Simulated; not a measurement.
{"formula": "Ag2Mo2O5(SeO3)2", "space_group": "C2/c", "property": "relaxed structure and formation energy", "method": {"name": "r²SCAN", "program": "dft", "known_error": "On oxides and halides in our tests, it missed measured formation enthalpies by 0.07 eV per atom and volumes by 1% on average. Its competing phases and elements may have used any of our builds. Put on one zero, their energies agreed within 0.13 meV per atom in nine of ten, but about one magnetic run in fifty ended in another state."}, "notes": ["A learned potential took the relaxation's first steps, and DFT finished it. No distortion of lower symmetry was looked for, except any that an order of spins or orbitals brings, so the crystal may be unstable against one.", "The hull is built from a list of measured and predicted phases of these elements, in the same method. Most of those were relaxed by a learned potential and then loosely by DFT, which in a few left the potential's cell as it was.", "In our tests the cohesive energies of 22 transition metals missed by 0.4 eV per atom on average, and a compound carries its elements' errors in proportion.", "A label such as Ag1 counts that element's sites, in the structure's order.", "The formation energy is relative to fcc Ag, bcc Mo, trigonal Se and O₂ molecules.", "Our list of phases has no other structure of this formula, so none was compared.", "r²SCAN puts Cu's and Ag's filled d levels too high, so such a compound's gap is typically 0.8 to 1.5 eV too narrow, and can close."], "values": {"formation_energy_eV_per_atom": -1.305, "energy_above_hull_meV_per_atom": 0, "cohesive_energy_eV_per_atom": 4.44, "band_gap_eV": 2.06, "gap_is_direct": false, "least_direct_gap_eV": 2.07, "density_g_per_cm3": 5.29, "volume_Å3_per_atom": 13.68, "magnetic_order": "none", "dimensions_of_bonding": 3, "is_polar": false, "nearest_neighbours_Å": {"Se–O": 1.69, "Mo–O": 1.71, "Ag–O": 2.38}, "neighbours": {"Ag1": "8 O (4 at 2.43 to 2.54 and 4 at 2.86 to 2.97 Å) [2 more O at 3.33 Å]", "Ag2": "7 O at 2.38 to 2.65 Å", "Mo": "6 O at 1.71 to 2.30 Å [MoO₆ octahedron, uneven bonds, angles 74 to 104°]", "Se": "3 O (1 at 1.69, 1 at 1.70 and 1 at 1.75 Å) [SeO₃ trigonal pyramid]", "O1": "2 Mo at 1.91 Å (143° apart) and 1 Ag at 2.65 Å", "O2": "1 Mo at 1.71 Å and 1 Ag at 2.40 Å (Mo–O–Ag 172°)", "O3": "1 Mo at 1.73 Å and 2 Ag at 2.38 and 2.97 Å", "O4": "1 Se at 1.70 Å, 1 Mo at 2.14 Å (Se–O–Mo 137°) and 2 Ag at 2.53 and 2.86 Å", "O5": "1 Se at 1.69 Å, 1 Mo at 2.30 Å and 1 Ag at 2.54 Å", "O6": "1 Se at 1.75 Å, 1 Mo at 2.04 Å (Se–O–Mo 134°) and 1 Ag at 2.43 Å"}, "shortest_distances_of_other_pairs_Å": {"Mo–Mo": 3.62, "Ag–Mo": 3.72, "Ag–Ag": 3.83}, "lowest_mixture_of_other_formulas": [{"formula": "MoO3", "space_group": "P2_1/c", "share_of_atoms": 0.392, "formation_energy_eV_per_atom": -2.069, "structure_is_from": "the Materials Project"}, {"formula": "Ag2MoSe4O12", "space_group": "C2/c", "share_of_atoms": 0.372, "formation_energy_eV_per_atom": -0.954, "structure_is_by_analogy": true}, {"formula": "Ag2SeO3", "space_group": "P2_1/c", "share_of_atoms": 0.235, "formation_energy_eV_per_atom": -0.561, "structure_is_from": "the Materials Project"}], "energy_above_that_mixture_meV_per_atom": -7}, "structure": {"cell": {"a": 16.658, "b": 6.52, "c": 9.452, "beta": 115.01}, "sites": [["Ag", "4c", 0.25, 0.25, 0], ["Ag", "4e", 0, 0.7192, 0.25], ["Mo", "8f", 0.102, 0.2173, 0.2252], ["Se", "8f", 0.167, 0.2543, 0.6102], ["O", "4e", 0, 0.1255, 0.25], ["O", "8f", 0.0575, 0.2638, 0.0289], ["O", "8f", 0.1095, 0.4586, 0.3066], ["O", "8f", 0.1224, 0.1036, 0.7059], ["O", "8f", 0.1776, 0.0984, 0.4758], ["O", "8f", 0.227, 0.2384, 0.2369]], "relaxed_in": "r²SCAN", "before_relaxation": {"source": "a guess, made by putting other elements into another crystal's structure, and relaxing or resizing it with learned potentials", "space_group": "C2/c", "cell": {"a": 16.657, "b": 6.569, "c": 9.418, "beta": 114.28}, "sites": [["Ag", "4c", 0.25, 0.25, 0], ["Ag", "4e", 0, 0.7195, 0.25], ["Mo", "8f", 0.1008, 0.212, 0.2252], ["Se", "8f", 0.1702, 0.2544, 0.6117], ["O", "4e", 0, 0.1102, 0.25], ["O", "8f", 0.0561, 0.2624, 0.0301], ["O", "8f", 0.1049, 0.4492, 0.3081], ["O", "8f", 0.1241, 0.1054, 0.7065], ["O", "8f", 0.18, 0.0979, 0.4765], ["O", "8f", 0.225, 0.2433, 0.2347]]}}, "notes_on_the_results": {"notes": ["Through its 8 O, Ag1 shares edges with 2 Ag, 2 Mo and 2 Se, and corners with 4 Mo and 2 Se. Through its 7 O, Ag2 shares edges with 2 Ag and 2 Mo, and corners with 4 Mo and 2 Se. Through its 6 O, Mo shares edges with 2 Ag, and corners with 4 Ag, 1 Mo (Mo–O–Mo 143°) and 3 Se. Through its 3 O, Se shares an edge with 1 Ag, and corners with 2 Ag and 3 Mo.", "The MoO₃ in the mixture lies 28 meV per atom below a measured form, which is in space group Pnma (COD 9014987).", "The relaxed crystal is itself among the listed phases, one built by analogy with a form of Na₂Mo₂Se₂O₁₁.", "No moments survive from a start with parallel spins.", "The band gap is indirect, from the zone-boundary point k = (1, 0, 0) to Γ. The least direct gap lies at a point near k = (0.03, 0.03, −0.16). Here k is in the reciprocal axes of the conventional cell."]}, "run_times": {"relaxation_and_ground_state": ["The learned potential PET-MAD, first guess at the structure, which DFT may not use (34 atoms): 20 s on 4 vCPUs (AMD EPYC).", "r²SCAN single point, 2 runs (34 atoms): 11 s (24 k-points, spin-polarised) and 17 s (100 k-points) on 16 vCPUs (AMD EPYC).", "r²SCAN relaxation (34 atoms, 24 k-points, 10 steps): 22 s on 16 vCPUs (AMD EPYC).", "r²SCAN single point with band energies, 3 runs (34 atoms, 24 k-points): from 20 s (bands at 45 k-points) to 25 s (bands at 74 k-points) on 16 vCPUs (AMD EPYC), summing to 68 s.", "Together these used 33 vCPU-minutes."]}}